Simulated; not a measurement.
{"formula": "Hf4GeSb7", "space_group": "Pm", "property": "orbital make-up of the electronic states", "method": {"name": "r²SCAN, with Löwdin's projections of the states", "program": "our DFT code", "known_error": "In our tests on 61 crystals, our DFT code and VASP agreed within 0.05 eV on a centre and 1 point on a share nine times in ten, but another choice of orbitals often changes a share by 10 to 60% of itself, and typically moves a centre by 0.1 eV, or by 0.3 for an early metal's d and 0.7 for a metal's p."}, "notes": ["Our DFT code projects the states on free atoms' orbitals, made orthogonal by Löwdin's method, and our own script averages over energy, so counts and shares are approximate.", "A shell's centre is the mean energy of the middle 80% of its filled states, over all its element's atoms, and its marks are the means around their 10% and 90% points. Its count includes its share of the bonds, so a formally empty shell has one too.", "Energies are from the Fermi level, and states are counted down to −17 eV. A shell may have gaps between its marks, so its centre is a mean and needn't be a level. Weight in a distant band can pull a mark far out, and the centre too.", "Densities of states are of both spins, and are converged to about 5%, except beside narrow peaks and in dips. Those at the Fermi level are averaged over about 0.1 eV, so beside a steep edge they take in its tail.", "The rest of the states lies in shells that aren't named, such as most elements' outer s, or in no orbital, as between the atoms. Most metals' empty p shells aren't projected on, so their neighbours' counts and shares take in part of that weight.", "These states are calculated without spin–orbit coupling, which would split Hf 5d and Sb 5p."], "structure": {"cell": {"a": 7.325, "b": 3.961, "c": 9.549, "beta": 90.43}, "sites": [["Hf", "1a", 0, 0, 0], ["Hf", "1a", 0.4926, 0, 0.172], ["Hf", "1b", 0.0173, 0.5, 0.5059], ["Hf", "1b", 0.5182, 0.5, 0.684], ["Ge", "1a", 0.3903, 0, 0.8864], ["Sb", "1a", 0.3247, 0, 0.4922], ["Sb", "1a", 0.8296, 0, 0.6967], ["Sb", "1a", 0.8869, 0, 0.2941], ["Sb", "1b", 0.1467, 0.5, 0.8016], ["Sb", "1b", 0.1879, 0.5, 0.19], ["Sb", "1b", 0.6228, 0.5, 0.3864], ["Sb", "1b", 0.6788, 0.5, 0.9825]], "relaxed_in": "r²SCAN", "starting_structure": "a calculated one from the Materials Project"}, "values": {"filled_shells": {"Hf 5d": {"electrons_per_atom": 3.2, "centre_eV": -2.63, "lower_mark_eV": -7.9, "upper_mark_eV": -0.6}, "Ge 4s": {"electrons_per_atom": 1.5, "centre_eV": -8.41, "lower_mark_eV": -11.7, "upper_mark_eV": -3.0}, "Ge 4p": {"electrons_per_atom": 2.8, "centre_eV": -3.4, "lower_mark_eV": null, "upper_mark_eV": -1.1}, "Sb 5s": {"electrons_per_atom": 1.6, "centre_eV": -9.63, "lower_mark_eV": -12.0, "upper_mark_eV": -5.1}, "Sb 5p": {"electrons_per_atom": 3.4, "centre_eV": -3.32, "lower_mark_eV": -7.1, "upper_mark_eV": -1.1}}, "states_at_the_fermi_level_per_eV_per_atom": 0.29, "mean_states_per_eV_per_atom_in_ranges_from_the_fermi_level": {"−1.5 to 0 eV": 0.49, "−0.3 to 0 eV": 0.31, "0 to 0.3 eV": 0.19, "0 to 1.5 eV": 0.34}, "shares_at_the_fermi_level_percent": {"Hf 5d": 43, "Sb 5p": 40, "Sb 5s": 5, "Ge 4p": 4, "Ge 4s": 2, "the rest": 6}, "states_at_the_fermi_level_per_eV_per_atom_of_its_element": {"Hf 5d": 0.37, "Ge 4s": 0.052, "Ge 4p": 0.13, "Sb 5s": 0.027, "Sb 5p": 0.2}}, "ground_state": {"method": "r²SCAN", "program": "our DFT code", "energy_above_hull_meV_per_atom": 6, "magnetic_order": "none"}, "notes_on_the_results": {"notes": ["Part of Ge 4p lies far down, among the s bands, which pull its lower mark down to −8.7 eV, so that isn't given as a value.", "Within 1.5 eV of the Fermi level the density of states, per eV and atom and averaged over about 0.1 eV, is highest (0.82) at the upper end of that range. Within 1.5 eV of the Fermi level it is lowest (0.12) at +0.35 eV."]}, "run_times": {"this_property": ["Our DFT code, r²SCAN single point with density of states (12 atoms, 180 k-points, 1,071-point k-mesh for the density of states): 2.3 min on 16 vCPUs (AMD EPYC)."]}}